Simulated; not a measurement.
{"series": "Adatoms on one layer of pseudomorphic Ti on Ta(110)", "what_changes": "the adatom", "about": "These values are gathered from the members' own records, and the series may have further members that aren't given here. A pair of members is compared in the methods that have both. The methods disagree on it if two put it in opposite orders, each by more than any stated margin, and it's otherwise too close to tell if one is within that margin. Signs are counted likewise. A percentage is null where the mean size is within the margin. Agreement between methods doesn't show that they're right.", "quantities": [{"quantity": "barrier for hopping, in the easiest direction, in eV", "methods_and_checks": ["Plane-wave PAW in the DFT code. Sites and paths were searched on a learned potential that was corrected to each member's first method, and were converged in every semilocal one, while any hybrid's values are single points. A barrier for hopping is the highest saddle on the lowest route that was found from the adatom's lowest site to a copy of it, less that site's energy. On flat faces, mostly of metals, r²SCAN+rVV10's barriers have a median error of 26% against 87 measurements, which misses our mark of 20%. No strained, capped, alloyed or partly covered metal was among them."], "members": [{"member": "Ti", "note": "Its own record lists a doubt.", "PBEsol": 0.126, "r²SCAN+rVV10": 0.159, "RPBE": 0.048}, {"member": "Co", "note": "Its own record lists a doubt.", "PBEsol": 0.274, "r²SCAN+rVV10": 0.476, "RPBE": 0.331}, {"member": "Cu", "PBEsol": 0.213, "r²SCAN+rVV10": 0.274, "RPBE": 0.219}, {"member": "Mo", "note": "Its own record lists a doubt.", "PBEsol": 0.564, "r²SCAN+rVV10": 0.322, "RPBE": 0.382}, {"member": "Ru", "note": "Its own record lists a doubt.", "PBEsol": 0.331, "r²SCAN+rVV10": 0.523, "RPBE": 0.309}, {"member": "W", "note": "Its own record lists a doubt.", "PBEsol": 0.573, "r²SCAN+rVV10": 0.445, "RPBE": 0.443}], "agreement": {"margin": 0.02, "all methods": {"on_each_member's_sign": {"agree": 6, "disagree": 0}, "on_each_pair's_order": {"agree": 9, "disagree": 5, "too_close_to_tell": 1}}, "r²SCAN+rVV10 against PBEsol": {"on_each_member's_sign": {"agree": 6, "disagree": 0}, "on_each_pair's_order": {"agree": 10, "disagree": 4, "too_close_to_tell": 1}, "mean_difference": 0.0197, "mean_absolute_difference_as_percent_of_the_mean_size": 41.2, "mean_absolute_difference_in_changes_between_members_as_percent_of_their_mean_size": 95.9}, "RPBE against PBEsol": {"on_each_member's_sign": {"agree": 6, "disagree": 0}, "on_each_pair's_order": {"agree": 13, "disagree": 1, "too_close_to_tell": 1}, "mean_difference": -0.0582, "mean_absolute_difference_as_percent_of_the_mean_size": 22.8, "mean_absolute_difference_in_changes_between_members_as_percent_of_their_mean_size": 49.6}}}, {"quantity": "adsorption energy, in eV", "methods_and_checks": ["Plane-wave PAW in the DFT code. Sites and paths were searched on a learned potential that was corrected to each member's first method, and were converged in every semilocal one, while any hybrid's values are single points. An adsorption energy is from the clean slab and the free atom, and is negative where the atom binds. Against 26 measured adsorption energies of metal atoms, nearly all on metals, r²SCAN+rVV10's median error is 26% (0.53 eV; always guessing the measured median gives 15%), and it binds too strongly in 21. That misses our mark of 10%."], "members": [{"member": "Ti", "note": "Its own record lists a doubt.", "PBEsol": -4.673, "r²SCAN+rVV10": -3.702, "RPBE": -3.624}, {"member": "Co", "note": "Its own record lists a doubt.", "PBEsol": -5.515, "r²SCAN+rVV10": -4.284, "RPBE": -4.166}, {"member": "Cu", "PBEsol": -3.821, "r²SCAN+rVV10": -3.697, "RPBE": -3.03}, {"member": "Mo", "note": "Its own record lists a doubt.", "PBEsol": -5.494, "r²SCAN+rVV10": -3.933, "RPBE": -3.985}, {"member": "Ru", "note": "Its own record lists a doubt.", "PBEsol": -7.669, "r²SCAN+rVV10": -6.543, "RPBE": -6.106}, {"member": "W", "note": "Its own record lists a doubt.", "PBEsol": -6.691, "r²SCAN+rVV10": -5.411, "RPBE": -5.219}], "agreement": {"margin": 0.02, "all methods": {"on_each_member's_sign": {"agree": 6, "disagree": 0}, "on_each_pair's_order": {"agree": 14, "disagree": 0, "too_close_to_tell": 1}}, "r²SCAN+rVV10 against PBEsol": {"on_each_member's_sign": {"agree": 6, "disagree": 0}, "on_each_pair's_order": {"agree": 14, "disagree": 0, "too_close_to_tell": 1}, "mean_difference": 1.05, "mean_absolute_difference_as_percent_of_the_mean_size": 18.6, "mean_absolute_difference_in_changes_between_members_as_percent_of_their_mean_size": 32.5}, "RPBE against PBEsol": {"on_each_member's_sign": {"agree": 6, "disagree": 0}, "on_each_pair's_order": {"agree": 15, "disagree": 0}, "mean_difference": 1.29, "mean_absolute_difference_as_percent_of_the_mean_size": 22.8, "mean_absolute_difference_in_changes_between_members_as_percent_of_their_mean_size": 21.2}}}, {"quantity": "barrier for exchange with a surface atom, in eV", "methods_and_checks": ["Plane-wave PAW in the DFT code. Sites and paths were searched on a learned potential that was corrected to each member's first method, and were converged in every semilocal one, while any hybrid's values are single points. In an exchange the adatom takes a surface atom's place, and that atom becomes the adatom. On flat faces, mostly of metals, r²SCAN+rVV10's barriers have a median error of 26% against 87 measurements, which misses our mark of 20%. No strained, capped, alloyed or partly covered metal was among them."], "members": [{"member": "Co", "note": "Its own record lists a doubt.", "PBEsol": 0.806, "r²SCAN+rVV10": 1.062, "RPBE": 1.086}, {"member": "Mo", "note": "Its own record lists a doubt.", "PBEsol": 0.639, "r²SCAN+rVV10": 0.791, "RPBE": 0.822}, {"member": "W", "note": "Its own record lists a doubt.", "PBEsol": 0.553, "r²SCAN+rVV10": 0.84, "RPBE": 0.794}], "agreement": {"margin": 0.02, "all methods": {"on_each_member's_sign": {"agree": 3, "disagree": 0}, "on_each_pair's_order": {"agree": 2, "disagree": 1}}, "r²SCAN+rVV10 against PBEsol": {"on_each_member's_sign": {"agree": 3, "disagree": 0}, "on_each_pair's_order": {"agree": 2, "disagree": 1}, "mean_difference": 0.232, "mean_absolute_difference_as_percent_of_the_mean_size": 34.8, "mean_absolute_difference_in_changes_between_members_as_percent_of_their_mean_size": 53.4}, "RPBE against PBEsol": {"on_each_member's_sign": {"agree": 3, "disagree": 0}, "on_each_pair's_order": {"agree": 3, "disagree": 0}, "mean_difference": 0.235, "mean_absolute_difference_as_percent_of_the_mean_size": 35.2, "mean_absolute_difference_in_changes_between_members_as_percent_of_their_mean_size": 38.3}}}]}